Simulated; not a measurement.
{"formula": "Sc6TeSe5", "space_group": "C2/m", "property": "Bader charges", "method": {"name": "r²SCAN, with Bader's analysis of the density", "program": "our DFT code", "known_error": "In our tests on over 100 crystals, our DFT code's and VASP's mean charges of an element differed by 0.01 e in the median, and by about 0.3 e at most, in perchlorates, where our DFT code's match a calculation with all the electrons."}, "notes": ["Sites are numbered by element in the order of the structure's list, and are given only where an element's atoms differ by 0.05 e or more.", "A Bader charge is not an oxidation state: in a salt it's usually smaller, and in an alloy it also counts how the atoms share the space.", "Our own script averages the atoms' charges, and gives any maximum of the density on a bond between two like atoms of a non-metal or metalloid to those atoms.", "Electrons between the atoms, as in an electride, count as an atom's unless the density has a maximum there.", "The values leave out spin–orbit coupling."], "structure": {"cell": {"a": 6.782, "b": 11.763, "c": 6.777, "beta": 109.58}, "sites": [["Sc", "4i", 0.2629, 0, 0.7359], ["Sc", "8j", 0.2328, 0.3257, 0.7257], ["Te", "2a", 0, 0, 0], ["Se", "2d", 0, 0.5, 0.5], ["Se", "4g", 0, 0.3313, 0], ["Se", "4h", 0, 0.1589, 0.5]], "relaxed_in": "r²SCAN", "starting_structure": "a calculated one from the Alexandria database"}, "values": {"mean_charges_e": {"Sc": 1.56, "Te": -1.37, "Se": -1.6}, "charges_of_unlike_sites_e": {"Se1": -1.67, "Se2": -1.51, "Se3": -1.65}, "mean_basin_volumes_Å3": {"Sc": 11.8, "Te": 35.9, "Se": 29.6}}, "ground_state": {"method": "r²SCAN", "program": "our DFT code", "energy_above_hull_meV_per_atom": 56, "magnetic_order": "none"}, "run_times": {"this_property": ["Our DFT code, r²SCAN single point with Bader charges (12 atoms, 360 k-points): 17 s on 16 vCPUs (AMD EPYC)."]}}